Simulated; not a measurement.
{"formula": "Rb2Pd3USe6", "space_group": "Fmmm", "property": "a calculation that gave no result", "of": {"calculation": "relaxation and ground state"}, "method": {"name": "r²SCAN+rVV10", "program": "dft"}, "structure": {"cell": {"a": 10.052, "b": 14.843, "c": 17.413}, "sites": [["Rb", "8f", 0.25, 0.25, 0.25], ["Rb", "8h", 0, 0.1956, 0], ["Pd", "8g", 0.3268, 0, 0], ["Pd", "16n", 0.1626, 0, 0.158], ["U", "8i", 0, 0, 0.3322], ["Se", "16m", 0, 0.1136, 0.1992], ["Se", "32p", 0.1916, 0.1152, 0.4]], "relaxed_in": null, "starting_structure": "a measured one from the Crystallography Open Database"}, "notes_on_the_results": {"notes": ["The electrons settled in another state when the bands were calculated."]}, "run_times": {"relaxation_and_ground_state": ["r²SCAN+rVV10 single point, 18 runs (spin-polarised): from 18 s (24 atoms, 16 k-points) to 93 s (48 atoms, 16 k-points, light settings) on 16 vCPUs (AMD EPYC), summing to 17 min.", "r²SCAN+rVV10 single point (24 atoms, 32 k-points, light settings): 32 s on 4 vCPUs (AMD EPYC).", "r²SCAN+rVV10 relaxation, 5 runs (spin-polarised): from 2.6 min (24 atoms, 16 k-points, 4 steps) to 29 min (48 atoms, 48 k-points, 6 steps) on 16 vCPUs (AMD EPYC), summing to 67 min.", "r²SCAN+rVV10 single point with band energies, 3 runs (24 atoms, 96 k-points, bands at 65 k-points, spin-polarised): 1.7 to 1.8 min each on 16 vCPUs (AMD EPYC), summing to 5.2 min.", "r²SCAN+rVV10 single point with band energies (24 atoms, 96 k-points, bands at 65 k-points, spin-polarised): 3.1 min on 16 vCPUs (AMD EPYC).", "r²SCAN+rVV10 single point with band energies (24 atoms, 96 k-points, bands at 65 k-points, spin-polarised): 6.2 min on 32 vCPUs (AMD EPYC).", "Together these used 28 vCPU-hours."]}}